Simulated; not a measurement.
{"formula": "BaV(BF4)F6", "space_group": "Pnma", "property": "refractive index and optical absorption", "method": {"name": "r²SCAN by independent particles, moved to HSE06's gap, without excitons, local fields, phonons or spin–orbit coupling", "program": "dft", "known_error": "In our tests on 54 crystals with direct gaps over 1.2 eV, it missed the refractive index measured below the gap by 3% on average, while Abbe numbers were about a quarter too high, and absorption near the edge was often only half the measured."}, "notes": ["The onsets share the error of HSE06's gap. We have no test on such crystals, and in our tests on other compounds of early transition metals HSE06 was usually wider than the measured gap, mostly an edge of absorption, by 0.4 to 1.0 eV.", "The remaining notes are on the crystal's structure and ground state.", "The gap of a halide in r²SCAN is typically 25 to 35% too narrow, by our tests."], "structure": {"cell": {"a": 10.5, "b": 6.451, "c": 11.909}, "sites": [["Ba", "4c", 0.2372, 0.25, 0.1057], ["V", "4c", 0.4848, 0.25, 0.7953], ["B", "4c", 0.3575, 0.25, 0.4266], ["F", "4c", 0.0839, 0.25, 0.822], ["F", "4c", 0.3241, 0.25, 0.3128], ["F", "4c", 0.3871, 0.25, 0.9193], ["F", "4c", 0.4903, 0.25, 0.4361], ["F", "8d", 0.0804, 0.0528, 0.6408], ["F", "8d", 0.1145, 0.5549, 0.2348], ["F", "8d", 0.1924, 0.5737, 0.9785]], "relaxed_in": "r²SCAN", "starting_structure": "a guess, made by putting other elements into another crystal's structure, and relaxing or resizing it with learned potentials"}, "values": {"refractive_index_at_long_wavelengths": 1.53, "electronic_permittivity": 2.33, "refractive_index_at_589_nm": 1.55, "refractive_index_at_589_nm_by_polarisation": {"along a": 1.55, "along b": 1.55, "along c": 1.56}, "birefringence_at_long_wavelengths": 0.009, "birefringence_at_589_nm": 0.011, "abbe_number": 30, "onset_of_direct_absorption_at_1_per_μm_eV": 4.91, "onset_above_band_gap_eV": 0.1, "onset_of_direct_absorption_at_10_per_μm_eV": 5.67, "direct_absorption_at_589_nm_per_μm": 0, "efficiency_of_an_ideal_solar_cell_0.5_μm_thick_by_direct_absorption_percent": 0.0}, "ground_state": {"method": "r²SCAN", "program": "dft", "energy_above_hull_meV_per_atom": 0, "magnetic_order": "none"}, "notes_on_the_results": {"notes": ["Every transition is moved up by 1.52 eV, which makes the least direct gap 4.81 eV, as in HSE06. That is also its band gap.", "The transition across r²SCAN's least direct gap, at Γ, is forbidden or nearly so: its Kane energy 2|p|²/m is under 0.01 eV. The first transition at that point whose mean Kane energy is 1 eV or more lies 1.01 eV higher.", "The polarisations' onsets lie close together: their spread, from where one reaches 1 per μm to where all do, is 0.06 eV.", "Up to 12 eV, the mean ε₂, smoothed by 0.1 eV, has 5 peaks, of which the lowest in energy and the most prominent are 0.22 at 5.1 eV, 7.2 at 5.9 eV, 2.5 at 8.9 eV and 4.6 at 10.1 eV."]}, "run_times": {"this_property": ["HSE06 single point with band energies (52 atoms, 12 k-points, bands at 6 k-points): 37 s on 32 vCPUs (AMD EPYC).", "r²SCAN single point with independent-particle optics (52 atoms, 24 k-points, 12-point k-mesh for the optics, 398 bands, k·p interpolation between the k-points): 55 s on 16 vCPUs (AMD EPYC).", "r²SCAN single point with independent-particle optics (52 atoms, 24 k-points, 1 k-point for the optics, 124 empty bands): 35 s on 16 vCPUs (AMD EPYC).", "Together these used 44 vCPU-minutes."]}}